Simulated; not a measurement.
{"formula": "Pd4S", "space_group": "P-42_1c", "property": "dilute substitutional solute", "of": {"solute": "Mg", "on_the_site_of": "Pd"}, "method": {"name": "r²SCAN supercell, relaxed in a fixed cell and corrected for its strain", "program": "dft", "known_error": "In pure non-magnetic metals, plain r²SCAN missed 22 measured heats of solution by 0.13 eV on average and up to 0.5, 32 changes of volume by 0.6 Å³ and up to 3.8, with transition metals' the worst, and 18 bindings with a vacancy by 0.07 eV and up to 0.2, and all three heats at saturation were 0.3 to 0.7 eV too high; no compound was checked."}, "notes": ["One atom of Mg took the place of one of Pd in a supercell of 80 atoms that repeats every 11.2 Å, and the atoms were relaxed in the fixed cell."], "values": {"replaces": "Pd", "heat_of_solution_from_its_element_eV": -1.59, "chemical_potential_of_the_replaced_atom_for_that_heat_from_its_element_eV": -0.01, "heat_of_solution_at_saturation_eV": 0.69, "change_of_volume_Å3_per_solute_atom": 2.4}, "structure": {"cell": {"a": 5.15, "c": 5.617}, "sites": [["Pd", "8e", 0.1488, 0.2676, 0.3421], ["S", "2a", 0, 0, 0]], "relaxed_in": "r²SCAN", "starting_structure": "a calculated one from the Materials Project"}, "ground_state": {"method": "r²SCAN", "program": "dft", "energy_above_hull_meV_per_atom": 0, "magnetic_order": "none"}, "notes_on_the_results": {"notes": ["Its heat of solution on Pd is −1.59 eV, counted from hcp Mg (space group P6_3/mmc), so dissolving it gives off heat. That is for the growth of the host that favours the solute most, with a chemical potential, counted from the element at 0 K, of −0.01 eV for Pd, in equilibrium with solid Pd₃S from the Materials Project. At saturation the heat on Pd is 0.69 eV, with chemical potentials, counted from the elements at 0 K, of −2.26 eV for Mg and 0.00 eV for Pd, in equilibrium with elemental Pd and solid MgS from the Materials Project. The higher the heat at saturation, the less dissolves there. The other elements' sites weren't calculated, and may be cheaper.", "Relaxing moves the nearest atoms: 2 S by 0.19 Å outwards on average; 2 Pd by 0.06 Å inwards on average. The Mg ends 0.10 Å off the site, and as nearest neighbours has 2 S at 2.59 to 2.67 Å and 9 Pd at 2.70 to 2.97 Å. By the cell's stress and the host's bulk modulus, each atom of Mg would swell the crystal by 2.4 Å³, or 16% of a mean atom's volume. This state has no moments, and no run started with one on the solute.", "No site between the atoms was calculated. The cell was relaxed again after the Mg had been pushed 0.3 Å off its place, so that no symmetry could hold it. That gained no more than 0.02 eV. A lower form may still have been missed. Zero-point motion and the entropy of vibrations are left out."]}, "run_times": {"this_property": ["Choice of a supercell: 3 s on 16 vCPUs (AMD EPYC).", "r²SCAN single point (10 atoms, 1,000 k-points): 41 s on 4 vCPUs (AMD EPYC).", "r²SCAN single point, 2 runs (10 atoms, 1,000 k-points): 34 to 40 s each on 4 vCPUs (AMD EPYC).", "r²SCAN single point, 2 runs (80 atoms): 4.2 min (3×3×3 k-mesh, spin-polarised) and 8.2 min (5×5×5 k-mesh) on 16 vCPUs (AMD EPYC).", "r²SCAN relaxation in a fixed cell, 3 runs (80 atoms, 3×3×3 k-mesh): from 2.7 min (4 steps) to 4.2 min (5 steps) on 16 vCPUs (AMD EPYC), summing to 10 min.", "Together these used 6.2 vCPU-hours.", "Its runs, timed or not, include those on the perfect crystal, but not any shared ones behind its elements' energies and its competing phases."]}}